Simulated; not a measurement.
{"formula": "Te4O9", "space_group": "R-3", "property": "large polarons", "method": {"name": "r²SCAN+rVV10, by Fröhlich's model and Feynman's solution of it, from the band masses, the Born charges and the vibrations at Γ, with the response to a field in r²SCAN", "program": "dft", "known_error": "In our tests on six simple semiconductors and halides, the electrons' coupling lay within 20% of the value that follows from measurements in five (listed by Devreese, arXiv:cond-mat/0004497) and was half of it in CuCl (whose measured phonon we took from memory), and holes, edges of d or f bands and compounds of Pb, Bi or Po weren't tested."}, "notes": ["Spin–orbit coupling is left out. Where an edge is made of the levels of Te, other than s levels, it can change that carrier's mass severalfold, and the other values change with the mass.", "Masses are in electron masses, at the polar phonons' energy from each band edge, and α is the Fröhlich coupling. The model leaves out short-range forces, which can trap a carrier whatever its α.", "Here k is in the reciprocal vectors of the cell that is given.", "The remaining notes are on the crystal's structure and ground state.", "The gap in r²SCAN+rVV10 is typically 20 to 30% too narrow, by our tests."], "structure": {"cell": {"a": 9.327, "c": 14.463}, "sites": [["Te", "6c", 0, 0, 0.1817], ["Te", "18f", 0.0214, 0.2847, 0.5808], ["O", "18f", 0.0187, 0.1736, 0.2593], ["O", "18f", 0.0303, 0.7713, 0.5461], ["O", "18f", 0.0328, 0.1795, 0.9004]], "relaxed_in": "r²SCAN+rVV10", "starting_structure": "a measured one from the Crystallography Open Database"}, "values": {"electron_frohlich_coupling": 2.5, "electron_polaron_binding_meV": 155, "electron_polaron_mass_m_e": 1.9, "hole_frohlich_coupling": null, "hole_polaron_binding_meV": null, "hole_polaron_mass_m_e": null, "mean_longitudinal_polar_phonon_meV": 61}, "ground_state": {"method": "r²SCAN+rVV10", "program": "dft", "energy_above_hull_meV_per_atom": 0, "magnetic_order": "none"}, "notes_on_the_results": {"notes": ["ε∞ is 4.65 and ε₀ is 16.6, and 1/ε∞ − 1/ε₀, as a mean over directions, is 0.151. The longitudinal polar modes that screen most lie between 36 and 100 meV.", "Electrons, at the zone-boundary point k = (0, 0, 1.5): the conductivity mass is 1.1, and α uses ⟨√m⟩² = 1.1. Summed over the polar modes, α is 2.50, and with a mean phonon of 60 meV the length √(ħ/2mω) is 7.5 Å. The polaron is bound by 155 meV, and its mass is 1.9.", "Holes, at the zone-boundary point k = (0, 0.5, 1): the conductivity mass is 2.5, and α uses ⟨√m⟩² = 2.8. Summed over the polar modes, α is 3.91, and with a mean phonon of 60 meV the length √(ħ/2mω) is 4.8 Å. The polaron is bound by 248 meV, and its mass is 7.4. With the band's anisotropy, the coupling adds to the polaron's mass, to first order, as α = 4.70 would in a round band. By direction and band, the masses run from about 1.3 to 13 or more, so one mass stands for them only roughly. So heavy a carrier, with so short a length, may really be a small polaron, which this model doesn't describe. The band is no ellipsoid, and by a rough estimate its warping could change the polaron's mass by over a fifth. None of these numbers for the holes counts as a value, since in some directions their band turns back short of the energy at which its mass is fitted, so that the fitted masses jump from one direction to the next.", "Each band within 0.12 eV of an edge is calculated out to 0.4 Å⁻¹ from it, and interpolated smoothly between the calculated directions. The conductivity mass is from the carriers' mean squared speed in those bands, by Boltzmann's weights. Their kT is set to two fifths of the phonons' energy, so that a parabolic band's current would be carried at that energy.", "For the coupling and the range of masses, a band is taken as a parabola in each direction, which understates α and the polaron's mass where it flattens further out. Where it doesn't reach the phonons' energy, the parabola is fitted where it comes nearest to that, and is rough. In the coupling, a split-off band counts by its Boltzmann factor at 300 K, or is left out if it's over 0.04 eV away and flat in some direction. A polaron's mass is the conductivity mass times the factor that Feynman's whole solution gives for the ellipsoid that best fits its band."]}, "run_times": {"this_property": ["r²SCAN+rVV10 finite-difference Γ-point phonons with their ground state (26 atoms, 50 k-points): 18 min on 16 vCPUs (AMD EPYC).", "r²SCAN DFPT permittivity and Born charges with their ground state (26 atoms, 50 k-points, 72-point k-mesh for the field's response in a reduced basis): 4.8 min on 16 vCPUs (AMD EPYC).", "r²SCAN+rVV10 single point with band energies, 2 runs (26 atoms, 32 k-points): 23 s (bands at 77 k-points) and 46 s (bands at 189 k-points) on 16 vCPUs.", "Together these used 6.4 vCPU-hours."]}}